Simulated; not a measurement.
{"formula": "Zr5Sb3S", "space_group": "P6_3/mcm", "property": "electric field gradients and quadrupole couplings", "method": {"name": "r²SCAN", "program": "dft", "known_error": "In our tests on 74 crystals, 83 quadrupole couplings of various elements lay typically 10% from the measured ones, and within 25% four times in five, though small ones can be far off."}, "notes": ["The gradients are for atoms at rest. Vzz is the tensor's principal value of largest size. A coupling is the size of eQVzz/h, for the isotope's tabulated quadrupole moment Q (Stone, IAEA, INDC(NDS)-0833, 2021). A site's number counts its element's sites in the structure's order.", "Spin–orbit coupling is left out, which can move the gradients at and beside Sb. In our tests it moved some heavy elements' by next to nothing, and Bi's in Bi₂Se₃ by over half."], "caution": "Some of these results are doubtful; see the notes after them.", "values": {"sites": {"Zr1": {"Vzz_1e21_V_per_m2": -3.05, "asymmetry": 0.0, "isotope": "91Zr", "quadrupole_coupling_size_MHz": 13.0, "highest_NQR_line_MHz": 3.9}, "Zr2": {"Vzz_1e21_V_per_m2": 5.95, "asymmetry": 0.18, "isotope": "91Zr", "quadrupole_coupling_size_MHz": 25.3, "highest_NQR_line_MHz": 7.55}, "Sb": {"Vzz_1e21_V_per_m2": 14.9, "asymmetry": 0.22, "Vzz_axis": "along c", "isotope": "121Sb", "quadrupole_coupling_size_MHz": 195, "highest_NQR_line_MHz": 57.9}, "S": {"Vzz_1e21_V_per_m2": -2.74, "asymmetry": 0.0, "isotope": "33S", "quadrupole_coupling_size_MHz": 4.6, "highest_NQR_line_MHz": 2.3}}}, "structure": {"cell": {"a": 8.463, "c": 6.089}, "sites": [["Zr", "4d", "1/3", "2/3", 0], ["Zr", "6g", 0.2507, 0, 0.25], ["Sb", "6g", 0.6022, 0, 0.25], ["S", "2b", 0, 0, 0]], "relaxed_in": "r²SCAN", "starting_structure": "a calculated one from the Materials Project"}, "ground_state": {"method": "r²SCAN", "program": "dft", "energy_above_hull_meV_per_atom": 0, "magnetic_order": "none"}, "notes_on_the_results": {"notes": ["By Löwdin's projections, Sb's p orbital along the axis of Vzz holds 1.17 electrons, and the two across it 1.25 each on average. These counts move charge from anions to cations, so they compare only between sites with like neighbours, and to about 0.03 electron. In our tests an imbalance of under 0.2 electron followed the gradient poorly.", "At Zr1, Zr2 and S, a coarser mesh of k-points may change the gradient by up to a quarter, or by 0.04 × 10²¹ V/m² where it is small."]}, "run_times": {"this_property": ["r²SCAN single point with electric field gradients (18 atoms, 704 k-points): 17 s on 16 vCPUs (AMD EPYC).", "r²SCAN single point with electric field gradients (18 atoms, 288 k-points): 31 s on 4 vCPUs (AMD EPYC).", "r²SCAN single point (18 atoms, 288 k-points): 38 s on 4 vCPUs (AMD EPYC).", "Together these used 9.1 vCPU-minutes."]}}